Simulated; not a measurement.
{"formula": "CoAs2", "space_group": "P2_1/c", "property": "surface energy and band edges", "of": {"face": "(0 1 0)", "termination": "As, with Co at 0.78 Å beneath it as cut"}, "method": {"name": "r²SCAN on a slab, with HSE06 for the band edges that are marked so", "program": "dft", "known_error": "In our tests on ten faces, ionisation energies were on average 0.4 eV off in HSE06 and 0.8 in r²SCAN, and up to 1.1 and 1.7 too low (MgO), and seven faces' affinities 0.3 and 0.4 eV off on average, and up to 0.9 and 1.2; the surface energy is untested."}, "notes": ["The slab has no spin, so any moment that Co would take up at the face is left out.", "The cut breaks 12.7 Co–As (2.32 to 2.38 Å) bonds per nm², for the two new faces together.", "The slab is bare and stoichiometric. A learned potential (PET-OMat) chose its cut and starting positions, from which r²SCAN relaxed it, with its middle held. A reconstruction may have been missed."], "caution": "Some of these results are doubtful; see the notes after them.", "structure": {"cell": {"a": 5.886, "b": 5.847, "c": 5.937, "beta": 115.78}, "sites": [["Co", "4e", 0.2286, 0.0012, 0.2157], ["As", "4e", 0.1571, 0.1344, 0.8259], ["As", "4e", 0.3459, 0.6324, 0.1335]], "relaxed_in": "r²SCAN", "starting_structure": "a measured one from the Crystallography Open Database", "slab": {"atoms": 36, "thickness_A": 17.5, "surface_cell": {"a": 5.89, "b": 5.94, "gamma": 115.8}}}, "values": {"surface_energy_J_per_m2": 1.36, "ionisation_energy_eV": 5.19, "electron_affinity_eV": 4.95, "ionisation_energy_hse06_eV": 5.4, "electron_affinity_hse06_eV": 5.12, "gap_at_face_eV": 0.24, "tensile_surface_stress_averaged_over_directions_N_per_m": 0.2, "outer_atoms_move_out_from_slab_middle_A": {"As": 0.01}}, "ground_state": {"method": "r²SCAN", "program": "dft", "energy_above_hull_meV_per_atom": 0, "magnetic_order": "none"}, "notes_on_the_results": {"notes": ["The band edges in HSE06 rest on its gap for the crystal, of 0.28 eV. If this gap lies between the filled and the empty d levels of Co, HSE06 may overstate it, since in pyrite it sets such levels over 1 eV farther apart than GW does (Zhang and Jiang, 2021, Front. Chem. 9, 747972).", "The remaining notes are on the crystal's structure and ground state.", "In r²SCAN, a gap as narrow as this crystal's is often half the real one, or less."]}, "run_times": {"this_property": ["The learned potential PET-OMat, first guess at the structure, which DFT may not use (12 atoms): 10 s on 4 vCPUs (AMD EPYC).", "The learned potential PET-OMat, screening and relaxations of candidate slabs, 3 runs (at most 128 atoms): from 65 s (1 face) to 3.5 min (14 faces) on 16 vCPUs, summing to 5.7 min.", "r²SCAN relaxation in a fixed cell, 4 runs (24 atoms, cell with vacuum): from 59 s (16 k-points, 6 steps) to 2.1 min (49 k-points, 9 steps) on 4 vCPUs, summing to 5.6 min.", "r²SCAN relaxation in a fixed cell, 4 runs (36 atoms, cell with vacuum): from 53 s (49 k-points, 6 steps) to 1.9 min (49 k-points, 7 steps) on 16 vCPUs (Intel Xeon), summing to 5.5 min.", "r²SCAN single point, 5 runs (24 atoms, cell with vacuum): from 28 s (9 k-points) to 2.1 min (100 k-points) on 4 vCPUs, summing to 5.7 min.", "r²SCAN single point, 5 runs (cell with vacuum): from 21 s (24 atoms, 16 k-points) to 2.0 min (36 atoms, 100 k-points) on 16 vCPUs (Intel Xeon), summing to 6.1 min.", "r²SCAN single point (12 atoms, 1,300 k-points): 4 s on one H100 GPU.", "r²SCAN single point, 4 runs: from 19 s (12 atoms, 150 k-points) to 2.6 min (24 atoms, 100 k-points, cell with vacuum) on 4 vCPUs, summing to 5.6 min.", "HSE06 single point with band energies (12 atoms, 96 k-points, bands at 7 k-points): 51 s on 16 vCPUs (Intel Xeon).", "HSE06 single point with band energies (12 atoms, 96 k-points, bands at 5 k-points): 41 s on 16 vCPUs (AMD EPYC).", "r²SCAN single point with band energies, 2 runs (12 atoms, bands at 1 k-point): 11 s (96 k-points) and 12 s (5×5×5 k-mesh) on 4 vCPUs (Intel Xeon).", "r²SCAN single point with band energies (36 atoms, 25 k-points, bands at 38 k-points, cell with vacuum): 3.0 min on 16 vCPUs (Intel Xeon).", "HSE06 single point, 4 runs (24 atoms, cell with vacuum): from 87 s (9 k-points) to 3.2 min (16 k-points) on 16 vCPUs (Intel Xeon), summing to 9.2 min.", "r²SCAN relaxation in a fixed cell, 2 runs (24 atoms, cell with vacuum): 4 s (16 k-points, 5 steps) and 4 s (49 k-points, 6 steps) on one H100 GPU.", "r²SCAN relaxation in a fixed cell (24 atoms, 16 k-points, cell with vacuum, 5 steps): 55 s on 4 vCPUs (AMD EPYC 9R45).", "Together these used 9.5 vCPU-hours and 12 s of an H100.", "These runs were for 4 cuts of its faces together."]}}